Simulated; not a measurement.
{"fragment": "SiCl2SiCl3", "formula": "Si2Cl5", "covered_by": "CH*, 4 in the cell, or 3.2 a nm²", "face": "tetragonal MoSi₂(112)", "about": "Part of a network of reactions for the thermal atomic layer deposition of MoSi2 on itself. The slab was cut from the crystal at rev-vdW-DF2's lattice (a = 3.215, c = 7.867 Å), and is 8.3 Å thick, with its lowest 57% of atoms held and Si outermost. In rev-vdW-DF2 it had the lowest surface energy of 19 endings of 9 low-index faces that aren't polar, each in its smallest cell, at chemical potentials midway between those of the film's equilibria with its two neighbouring solids. In rev-vdW-DF2's tests of this slab with Cl, CO and an adatom, a finer k-mesh than the energies' moved an energy of adsorption by up to 0.02 eV (1.8%), a wider cell (where the site was the same) by 0.03 eV (2.3%), and more held layers by 0.09 eV (7.4%), where the percentages are of those energies' mean size. Its outer atoms shift off their symmetric places, in patterns that lie within 0.02 eV a cell of one another. The film is taken to be this form of the crystal, though it may grow in another, or be amorphous.", "method": "Plane-wave PAW DFT in our DFT code. rev-vdW-DF2 made the structures and vibrations, from starts that learned potentials proposed, and r²SCAN+rVV10, optB88-vdW and RPBE are single points on those structures. optB88-vdW is close kin to rev-vdW-DF2, so their agreement shows little. RPBE has no dispersion, so it binds large fragments too weakly, to the slab and to each other. A star marks what is adsorbed. Energies are electronic, with no zero-point energy unless they say so. PET-MAD ran with D3 dispersion. The slab is Mo24Si60, with its lowest 48 atoms held, in a cell of 1.24 nm² by 27.5 Å, with a dipole correction. Its k-mesh is 2×2 shifted for structures and 3×3 for energies, which are extrapolated from a Gaussian smearing of 0.2 eV. Each energy had a search for lower electronic states. rev-vdW-DF2's also tested for a magnet, and the other methods have spin only where it found one. In a bond or a structure the slab's atoms are marked (s) and the layer's (l), and z is from the slab's highest atom under the layer alone. Atoms count as bonded within 1.22 times the sum of their covalent radii plus 0.1 Å, and hollows of different stacking aren't told apart. Wavenumbers are with the slab held still, so by the reduced mass the stretch of a bond to one of its atoms is too low, by up to about half where that atom is much the lighter. The layer is held still too, so the stretch of a heavy atom's bond to one of its light atoms can be several times too low. The layer's copies are spectators, and whatever the equation names is added to them. Every structure has that same count, which stay whole on the slab but are arranged anew, and its energy is taken against the layer alone, as its own search arranged it, which needn't be the lowest way. What is added can squeeze the spectators into the rest of a small cell, which can cost more than on a wide face at this coverage. Only a metal atom that is added, bare or in a complex, may bond to spectators, and not if one of its ligands is their like. Any other bond to one counts as another species, and so as another step. Whether such a layer would form, or last at a process's temperature, isn't tested here.", "the_layer_alone_in_rev-vdW-DF2": {"copies_by_their_bonds": {"C to 1 Mo and 2 Si": 4}}, "known_errors": ["Against 9 binding energies of H, O and small molecules on Ru, Rh and Ir, derived from measurements, the mean absolute error was 0.33 eV (29% of the mean size) in rev-vdW-DF2, 0.49 (43%) in r²SCAN+rVV10, 0.33 (29%) in optB88-vdW and 0.29 (25%) in RPBE. In rev-vdW-DF2, all of them were too strong. RPBE's error is mostly that of NH₃ and two alkanes, which it binds too weakly or not at all. In rev-vdW-DF2, 7 differences between them of over 0.2 eV (0.61 on average) were 25% off, and 100% had the right sign. So rev-vdW-DF2 missed our pass mark (0.2 eV and 25%, with differences under 50% off and 85% right in sign). Trends between faces are barely tested. No measured case had a halogen, a precursor or a large ligand, or was on Mo or a compound.", "That check is of clean faces. Among spectators only two values were checked, water's binding among O on Ru and CO's barrier to burning among O on Rh (with 0.44 of a layer, against the measured 0.5), and the mean absolute error was 0.18 eV (20% of the mean size) in rev-vdW-DF2, 0.33 (37%) in r²SCAN+rVV10, 0.18 (21%) in optB88-vdW and 0.27 (30%) in RPBE. These are too few for a pass.", "A lower arrangement may exist. A fragment that is no step's reactant has seldom had such a start.", "Of 161 random states and tops on covered faces, a search twice as long from another seed found one lower by over 0.1 eV for 29 (18%), by 1.12 eV at most, and only a higher one for 25. It found one for 1 of the 2 that had none.", "In 14 random cases with no spin in the narrower cells, VASP's r²SCAN+rVV10 gave the saddles' heights over their two ends within 0.008 eV of this program's on average (1.0% of their mean size), and 0.04 eV at worst."], "search": "The learned potential PET-MAD relaxed 56 starts, and then 32 changes to the lowest. Some were set aside, as it broke up (5 starts). Another learned potential relaxed the lowest again. DFT relaxed 4 of the proposed structures.", "reaction": "5 HCl(g) + 2 SiH4(g) → SiCl2SiCl3* + 6.5 H2(g)", "its_energy_eV": {"covered": {"rev-vdW-DF2": -5.54, "r²SCAN+rVV10": -5.71, "optB88-vdW": -5.83, "RPBE": -3.83, "range": "2.00 eV, 38% of their mean size (0.29 eV without RPBE)", "signs": "agree"}, "clean": {"rev-vdW-DF2": -5.35, "r²SCAN+rVV10": -5.53, "optB88-vdW": -5.61, "RPBE": -3.76}}, "rise_from_the_clean_face_eV": {"rev-vdW-DF2": -0.2, "r²SCAN+rVV10": -0.18, "optB88-vdW": -0.22, "RPBE": -0.06, "range": "0.16 eV, 97% of their mean size (0.04 eV without RPBE)", "signs": "agree"}, "in_rev-vdW-DF2": {"bonded": "Si to 1 Si", "bonded_on_the_clean_face": "Si to 1 Si", "bonds_to_the_slab_Å": {"Si2–Si(s)": [2.35]}, "own_bonds_Å": {"Cl1–Si2": 2.09, "Si2–Cl3": 2.08, "Si2–Si4": 2.36, "Si4–Cl5": 2.07, "Si4–Cl6": 2.05, "Si4–Cl7": 2.07}, "bader_charge_e": -0.35, "bader_charges_e": {"Cl1": -0.73, "Si2": 1.31, "Cl3": -0.73, "Si4": 1.98, "Cl5": -0.74, "Cl6": -0.72, "Cl7": -0.73}, "work_function_eV": {"the_layer_alone": 4.19, "with_it": 4.78}, "wavenumbers_cm-1": "18 25 28 43 47 64 85 89 98 116 136 168 186 202 263 372 473 513 534 542 566", "to_the_nearest_spectators_Å": ["Cl1–H(l) 2.85", "Cl7–H(l) 3.01", "Cl5–C(l) 3.70"], "structure_Å": "Cl1 0.00 0.00 3.14; Si2 0.61 -1.84 2.35; Cl3 2.48 -2.30 3.13; Si4 -0.91 -3.34 3.37; Cl5 -2.82 -2.90 2.73; Cl6 -0.85 -3.17 5.42; Cl7 -0.51 -5.32 2.89; Si(s) 0.70 -1.74 0.00; H(l) 2.22 0.73 1.51; H(l) 2.15 -5.53 1.50; C(l) -5.72 -3.52 0.52"}, "run_times": ["a search for a fragment's layers with the learned potential PET-MAD (120 atoms): 2,987 s on 16 vCPUs (AMD EPYC).", "anneals by molecular dynamics, and relaxations with a learned potential, and not DFT (92 atoms): 129 s on one shared H100.", "relaxations with a learned potential, and not DFT, 2 runs (92 to 99 atoms): 1 to 2 s each on one shared H100.", "rev-vdW-DF2 relaxation of a slab in our DFT code, 8 runs (92 to 99 atoms): 74 to 586 s each on 16 vCPUs (AMD EPYC, Intel Xeon).", "rev-vdW-DF2 single point on a slab in our DFT code, with a search for lower electronic states, 4 runs (92 to 99 atoms): 29 to 742 s each on 16 vCPUs (AMD EPYC).", "a search for a fragment's poses with the learned potential PET-MAD (91 atoms): 530 s on 16 vCPUs (AMD EPYC).", "a search for a fragment's poses among spectators with the learned potential PET-MAD (99 atoms): 228 s on 16 vCPUs (Intel Xeon).", "r²SCAN+rVV10 single point on a slab in our DFT code, with a search for lower electronic states, 2 runs (92 to 99 atoms): 110 to 140 s each on 16 vCPUs (AMD EPYC).", "optB88-vdW single point on a slab in our DFT code, with a search for lower electronic states, 2 runs (92 to 99 atoms): 42 to 93 s each on 16 vCPUs (AMD EPYC, Intel Xeon).", "RPBE single point on a slab in our DFT code, with a search for lower electronic states, 2 runs (92 to 99 atoms): 59 to 73 s each on 16 vCPUs (Intel Xeon).", "rev-vdW-DF2 force constants of an adsorbate by finite differences in our DFT code, 2 runs (99 atoms): 232 to 502 s each on 16 vCPUs (AMD EPYC)."]}